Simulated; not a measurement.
{"material": "A free film of polar orthorhombic (Pca2₁) Hf0.5Zr0.5O2 with (001) faces, 6 layers of cations thick, in a 1×2 cell, at its crystal's own lattice, with 2 × (OH⁻ added on the polarisation's positive face and H⁺ added on its negative one) in the cell, doped with 1 × (2 In for Hf and 1 O vacancy) in the cell", "series": ["A free film of polar orthorhombic (Pca2₁) Hf0.5Zr0.5O2 with (001) faces, 6 layers of cations thick, in a 1×2 cell, at its crystal's own lattice, with 2 × (OH⁻ added on the polarisation's positive face and H⁺ added on its negative one) in the cell, doped with 1 × (a dopant's neutral group) in the cell. What changes is the dopant.", "A free film of a compound in the phase polar orthorhombic (Pca2₁) with (001) faces, 6 layers of cations thick, in a 1×2 cell, at its crystal's own lattice, with 2 × (OH⁻ added on the polarisation's positive face and H⁺ added on its negative one) in the cell, doped with 1 × (2 In for the host's cation and 1 O vacancy) in the cell. What changes is the compound.", "A free film of Hf0.5Zr0.5O2, 6 layers of cations thick, with 4 in each, at its crystal's own lattice, doped with 1 × (2 In for Hf and 1 O vacancy) in the cell. What changes is the phase and its face."], "method": "Plane-wave PAW DFT in VASP 6.6.1, with static nuclei and a 600 eV cutoff, on a neutral periodic film of Zr12Hf10In2O49H4 with 14 Å of vacuum and a dipole correction. It was cut from the crystal's r²SCAN+rVV10 structure (indexed on a cell of 5.249, 5.038 and 5.061 Å at 90.0°, 90.0° and 90.0°), with a face of 5.038 × 10.498 Å at 90.0°. Hf and Zr fill alternate planes, which cross the film. Energies are on a 2×1 k-mesh that is shifted off Γ. Levels are on a 2×1 one with Γ, which can miss a band's edge, and so are HSE06's energies, as differences from r²SCAN+rVV10's. One-shot HSE06 is HSE06's energy and levels on r²SCAN+rVV10's orbitals, without self-consistency. There is no vibrational energy, substrate or electrode. The cell has 24 cation sites, 4 in each layer, so the dopants aren't dilute. At each depth the learned potential PET-MAD, with an electrostatic term of ours, searched their sites and surroundings, from the undoped film's r²SCAN+rVV10 structure. The dopants stay in the named layers of cations, or for an anion beside them, and anything that only balances their charge may lie about a layer further. The middle is only 2 layers under a face's, so it isn't the bulk. It is both central layers, which dopants may share, so the sign of the vacuum's step there can depend on which the search took. The faces' water and hydroxyls start as in the undoped film. Their protons may move, and their O may be replaced or taken, but they weren't otherwise searched again. A vacancy is the undoped film's site that ends empty, so one at an adsorbed water's or hydroxyl's place means that this has filled the vacancy in the lattice. A dopant may also take a Zr's place, and that Zr then takes a nearby Hf's in its layer. r²SCAN+rVV10 relaxed the lowest few, with every atom free and steps from PET-MAD, and the other functionals' values are single points on the lowest that keeps the phase, or failing that the lowest. For the solution energy the undoped film takes up 2 cations of bixbyite In2O3 and gives off 2 cations of monoclinic HfO2. By our own mark, a doped film keeps its phase if the bonds of the half of its cations that lie furthest from the dopants are, as vectors, within 0.16 Å of the undoped film's on average.", "known_errors": ["r²SCAN+rVV10's segregation energies, against 4 estimated from annealed surfaces (Y in ZrO2 and Al2O3, Ca in MgO and Mg in Al2O3): 143% off on average (our mark is 50%), and 3 are too large in size; 4 of 4 have the right sign. This missed our marks. Their trends across dopants, and the solution energies, are unchecked.", "The crystals' ionisation energies in HSE06, one-shot or self-consistent, against 9 from photoemission on oxides and GaN: 7% off on average (our mark is 10%), and 3 are too large in size; the changes between them are 71% off (mark 50%), and 24 of 27 go the right way. This missed our marks.", "A search with twice the effort, from another seed, found a lower form, by over 0.05 eV a cell, in 3 of 35 of the dopants' depths that keep their phase. The largest gain was 1.05 eV a cell, or 70% of their mean solution energy.", "With hydrogen on the faces, the levels depend on which of several nearly tied arrangements is lowest. In 33 of our first 94 watered films with several forms, those within 0.1 eV of each other differed by over 0.5 eV in the vacuum's step, and by up to 1.9 eV, or 30% of an ionisation energy.", "In PBEsol, Quantum ESPRESSO's energies for each area differ from VASP's by 1.1% on average, in 82 of our bare films.", "On average over the 306 of our bare Hf0.5Zr0.5O2 films that had both, one-shot HSE06 differs from self-consistent HSE06 by 0.2% in the energy for each area, +0.05 eV (+0.6%) in the ionisation energy and +0.13 eV (+2.4%) in the gap.", "A dopant's own empty level may be further off. One-shot gaps are wider than self-consistent ones by 10% in TiO2, 32% in CeO2, and within 5% of them in our other compounds that had both.", "A doped film often has several nearly tied forms, and which is lowest can change the vacuum's step by 1 eV, or as much as its whole size."], "doubts": ["Some of these results are doubtful; see the notes after them."], "thickness_at_the_crystal's_density_nm": 1.52, "the_polarisation's_positive_face": "bottom", "segregation_energy_eV_per_In": {"about": "The film's energy with the dopants there, over that with them in its middle.", "in the top layer": {"r²SCAN+rVV10": -0.488, "r²SCAN": -0.39, "PBEsol": -0.431, "LDA": -0.61, "one-shot HSE06": -0.37, "methods_agree_on_the_sign": "yes"}, "in the bottom layer": {"r²SCAN+rVV10": -0.236, "r²SCAN": -0.196, "PBEsol": -0.225, "LDA": -0.265, "one-shot HSE06": -0.165, "methods_agree_on_the_sign": "yes"}}, "about_the_edges": "Against the vacuum beside each face. The film's own edges are its last filled and first empty levels, wherever in the film they lie.", "the_undoped_film's_own_edges_eV": {"r²SCAN+rVV10": {"top": {"ionisation_energy": 5.89, "electron_affinity": 1.69}, "bottom": {"ionisation_energy": 6.86, "electron_affinity": 2.65}, "gap": 4.21}, "one-shot HSE06": {"top": {"ionisation_energy": 6.64, "electron_affinity": 1.31}, "bottom": {"ionisation_energy": 7.61, "electron_affinity": 2.27}, "gap": 5.33}}, "about_the_sites": "Coordinations are Hoppe's effective ones, with their weighted bond lengths, and charges are Bader's. A vacancy's place is the undoped film's O site that is left over when the others are paired with the doped film's anions. Those often move so that two or more sites share the vacancy, and another of them, a few Å away, could then as well have been given.", "with_the_dopants": {"in the top layer": {"search": "PET-MAD relaxed 1213 starts, of which 0 left the phase, and r²SCAN+rVV10 relaxed 3. Of PET-MAD's starts, 19 came from the forms that like dopants or hosts take. The others ended +0.12 and +0.19 eV from this one.", "r²SCAN+rVV10_change_in_the_bonds_far_from_them_A": 0.01, "that_change_in_each_layer_from_the_top_A": [0.67, 0.21, 0.06, 0.02, 0.01, 0.0], "solution_energy_eV_per_In": {"r²SCAN+rVV10": -0.236, "r²SCAN": -0.187, "PBEsol": -0.228, "LDA": -0.348, "one-shot HSE06": -0.213, "methods_agree_on_the_sign": "yes"}, "change_from_the_undoped_film_in_the_top's_vacuum_over_the_bottom's_eV": {"r²SCAN+rVV10": 0.04, "r²SCAN": 0.04, "PBEsol": 0.07, "LDA": 0.08}, "the_film's_own_edges_eV": {"r²SCAN+rVV10": {"top": {"ionisation_energy": 5.68, "electron_affinity": 2.58}, "bottom": {"ionisation_energy": 6.6, "electron_affinity": 3.5}, "gap": 3.1}, "one-shot HSE06": {"top": {"ionisation_energy": 6.45, "electron_affinity": 2.29}, "bottom": {"ionisation_energy": 7.37, "electron_affinity": 3.21}, "gap": 4.17}}, "r²SCAN+rVV10_sites": [{"what": "In", "depth_under_the_top_layer_A": 0.03, "coordination": 4.9, "bond_A": 2.119, "bader_charge_e": 1.92}, {"what": "In", "depth_under_the_top_layer_A": 0.04, "distances_to_those_before_A": [3.69], "coordination": 4.9, "bond_A": 2.11, "bader_charge_e": 1.92}, {"what": "O vacancy", "depth_under_the_top_layer_A": -1.37, "distances_to_those_before_A": [2.46, 4.5]}]}, "in the middle": {"search": "PET-MAD relaxed 918 starts, of which 164 left the phase, and r²SCAN+rVV10 relaxed 2. Of PET-MAD's starts, 16 came from the forms that like dopants or hosts take. The others ended +0.08 eV from this one.", "r²SCAN+rVV10_change_in_the_bonds_far_from_them_A": 0.14, "that_change_in_each_layer_from_the_top_A": [0.48, 0.5, 0.31, 0.17, 0.04, 0.03], "solution_energy_eV_per_In": {"r²SCAN+rVV10": 0.252, "r²SCAN": 0.203, "PBEsol": 0.204, "LDA": 0.262, "one-shot HSE06": 0.158, "methods_agree_on_the_sign": "yes"}, "change_from_the_undoped_film_in_the_top's_vacuum_over_the_bottom's_eV": {"r²SCAN+rVV10": 1.26, "r²SCAN": 1.26, "PBEsol": 1.19, "LDA": 1.21}, "the_film's_own_edges_eV": {"r²SCAN+rVV10": {"top": {"ionisation_energy": 7.09, "electron_affinity": 2.95}, "bottom": {"ionisation_energy": 6.79, "electron_affinity": 2.65}, "gap": 4.14}, "one-shot HSE06": {"top": {"ionisation_energy": 7.85, "electron_affinity": 2.54}, "bottom": {"ionisation_energy": 7.55, "electron_affinity": 2.24}, "gap": 5.31}}, "r²SCAN+rVV10_sites": [{"what": "In", "depth_under_the_top_layer_A": 5.05, "coordination": 5.6, "bond_A": 2.167, "bader_charge_e": 1.97}, {"what": "In", "depth_under_the_top_layer_A": 5.05, "distances_to_those_before_A": [3.38], "coordination": 5.8, "bond_A": 2.181, "bader_charge_e": 1.96}, {"what": "O vacancy", "depth_under_the_top_layer_A": 3.39, "distances_to_those_before_A": [1.97, 3.21]}]}, "in the bottom layer": {"search": "PET-MAD relaxed 1291 starts, of which 1 left the phase, and r²SCAN+rVV10 relaxed 3. Of PET-MAD's starts, 18 came from the forms that like dopants or hosts take. The others ended +0.00 and +0.04 eV from this one.", "r²SCAN+rVV10_change_in_the_bonds_far_from_them_A": 0.01, "that_change_in_each_layer_from_the_top_A": [0.0, 0.01, 0.02, 0.05, 0.12, 0.49], "solution_energy_eV_per_In": {"r²SCAN+rVV10": 0.016, "r²SCAN": 0.007, "PBEsol": -0.022, "LDA": -0.003, "one-shot HSE06": -0.007, "methods_agree_on_the_sign": "too close to tell"}, "change_from_the_undoped_film_in_the_top's_vacuum_over_the_bottom's_eV": {"r²SCAN+rVV10": -0.69, "r²SCAN": -0.69, "PBEsol": -0.67, "LDA": -0.67}, "the_film's_own_edges_eV": {"r²SCAN+rVV10": {"top": {"ionisation_energy": 5.76, "electron_affinity": 2.34}, "bottom": {"ionisation_energy": 7.41, "electron_affinity": 3.99}, "gap": 3.42}, "one-shot HSE06": {"top": {"ionisation_energy": 6.52, "electron_affinity": 2.02}, "bottom": {"ionisation_energy": 8.17, "electron_affinity": 3.67}, "gap": 4.5}}, "r²SCAN+rVV10_sites": [{"what": "In", "depth_under_the_top_layer_A": 12.46, "coordination": 4.6, "bond_A": 2.127, "bader_charge_e": 1.91}, {"what": "In", "depth_under_the_top_layer_A": 12.71, "distances_to_those_before_A": [3.61], "coordination": 4.8, "bond_A": 2.129, "bader_charge_e": 1.92}, {"what": "O vacancy", "depth_under_the_top_layer_A": 12.68, "distances_to_those_before_A": [3.28, 2.2]}]}}, "r²SCAN+rVV10_structure_with_the_dopants_in_the_top_layer": {"cell_A": [[5.038, 0.0, 0.0], [-0.003, 10.498, 0.0], [0.0, 0.0, 30.3]], "fractional_positions": {"H": "0.4342 0.3956 0.7693; 0.6015 0.8515 0.7664; 0.6767 0.4486 0.2435; 0.2890 0.1719 0.2307", "O": "0.5032 0.9007 0.7450; 0.5197 0.3550 0.7445; 0.4872 0.6300 0.7412; 0.9021 0.1790 0.6860; 0.9303 0.6752 0.6820; 0.0616 0.4363 0.6811; 0.0918 0.9193 0.6811; 0.4463 0.1093 0.6629; 0.5416 0.3689 0.6586; 0.5425 0.8519 0.6581; 0.4561 0.6108 0.6570; 0.0749 0.3033 0.5990; 0.9241 0.0534 0.5987; 0.0796 0.8057 0.5960; 0.9214 0.5540 0.5958; 0.4578 0.1209 0.5787; 0.5381 0.3722 0.5767; 0.5416 0.8729 0.5761; 0.4556 0.6207 0.5754; 0.9172 0.1765 0.5156; 0.0753 0.4276 0.5151; 0.9205 0.6757 0.5137; 0.0720 0.9271 0.5132; 0.4542 0.1065 0.4946; 0.5394 0.3591 0.4940; 0.5436 0.8606 0.4924; 0.4585 0.6088 0.4922; 0.0789 0.3029 0.4352; 0.0922 0.7999 0.4320; 0.9197 0.0514 0.4317; 0.9163 0.5510 0.4311; 0.5333 0.3734 0.4116; 0.4510 0.1179 0.4115; 0.4554 0.6205 0.4080; 0.5508 0.8717 0.4074; 0.8868 0.1909 0.3563; 0.0800 0.9277 0.3532; 0.9214 0.6791 0.3517; 0.0688 0.4334 0.3515; 0.4242 0.1163 0.3295; 0.5244 0.3603 0.3289; 0.5408 0.8673 0.3213; 0.4603 0.6104 0.3203; 0.8619 0.0478 0.2855; 0.0488 0.2974 0.2732; 0.1135 0.8127 0.2686; 0.9217 0.5628 0.2657; 0.5244 0.3904 0.2450; 0.4127 0.1112 0.2433", "Zr": "0.6992 0.5118 0.7002; 0.2924 0.7486 0.7000; 0.7297 0.2241 0.6203; 0.7390 0.7248 0.6161; 0.2668 0.2551 0.5356; 0.2681 0.7576 0.5336; 0.7287 0.2208 0.4523; 0.7399 0.7247 0.4509; 0.2502 0.2565 0.3720; 0.2888 0.7599 0.3670; 0.7971 0.7266 0.2918; 0.6947 0.2246 0.2859", "In": "0.2579 0.2646 0.6978; 0.7371 0.9985 0.6977", "Hf": "0.2676 0.9729 0.6197; 0.2608 0.4737 0.6174; 0.7310 0.0069 0.5357; 0.7253 0.5058 0.5346; 0.2609 0.4747 0.4532; 0.2668 0.9724 0.4514; 0.7107 0.5032 0.3692; 0.7267 0.0142 0.3665; 0.2253 0.9861 0.2896; 0.2275 0.4598 0.2884"}}, "notes_on_the_results": {"doubts": ["With the host's own atoms put back, the film with the dopants in the top layer relaxes in PET-MAD to 0.47 eV over the undoped film, so its values probably include a lasting rearrangement of the host or its protons.", "With the host's own atoms put back, the film with the dopants in the bottom layer relaxes in PET-MAD to 0.64 eV over the undoped film, so its values probably include a lasting rearrangement of the host or its protons.", "With the dopants in the middle, the bonds of a face's layer change by 0.48 Å, though the film passes our mark, so the values that count from it include that rearrangement."]}, "run_times": ["a crystal's r²SCAN+rVV10 relaxation in VASP, with steps from PET-MAD, 2 runs (12 atoms): 219 to 473 s each on 16 vCPUs (AMD EPYC).", "a search of the faces with the learned potential PET-MAD, 4 runs (36 to 78 atoms): 232 to 714 s each on 16 vCPUs (AMD EPYC).", "a film's r²SCAN+rVV10 relaxation in VASP, with steps from PET-MAD, 17 runs (77 to 78 atoms): 883 to 3,235 s each on 16 vCPUs (AMD EPYC, Intel Xeon).", "a search of the dopants' sites with the learned potential PET-MAD, 16 runs (77 atoms): 290 to 1,534 s each on 32 vCPUs (AMD EPYC, Intel Xeon).", "a search of the dopants' sites with the learned potential PET-MAD, 11 runs (77 atoms): 67 to 193 s each on 8 vCPUs (AMD EPYC, Intel Xeon).", "a film's single points in VASP, in r²SCAN+rVV10, r²SCAN, PBEsol and the LDA, with Bader's charges by critic2, 4 runs (77 to 78 atoms): 1,858 to 2,834 s each on 16 vCPUs (AMD EPYC, Intel Xeon).", "a film's r²SCAN+rVV10 single point in VASP, as a triplet, 4 runs (77 to 78 atoms): 4,139 to 8,658 s each on 16 vCPUs (AMD EPYC, Intel Xeon).", "a film's one-shot HSE06 single point in VASP, after one in r²SCAN+rVV10, 4 runs (77 to 78 atoms): 653 to 1,152 s each on 32 vCPUs (AMD EPYC).", "a crystal's single points in VASP, in r²SCAN+rVV10, r²SCAN, PBEsol and the LDA, with Bader's charges by critic2 (24 atoms): 470 s on 8 vCPUs (AMD EPYC).", "a crystal's one-shot HSE06 single point in VASP, after one in r²SCAN+rVV10, 2 runs (24 to 40 atoms): 182 to 1,296 s each on 16 vCPUs (AMD EPYC).", "a crystal's r²SCAN+rVV10 relaxation in VASP, with steps from PET-MAD (40 atoms): 2,114 s on 32 vCPUs (Intel Xeon).", "a crystal's single points in VASP, in r²SCAN+rVV10, r²SCAN, PBEsol and the LDA, with Bader's charges by critic2 (40 atoms): 1,266 s on 32 vCPUs (AMD EPYC).", "a crystal's single points in VASP, in r²SCAN+rVV10, r²SCAN, PBEsol and the LDA, with Bader's charges by critic2 (12 atoms): 176 s on 16 vCPUs (AMD EPYC).", "a crystal's one-shot HSE06 single point in VASP, after one in r²SCAN+rVV10 (12 atoms): 135 s on 8 vCPUs (AMD EPYC)."]}